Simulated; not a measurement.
{"material": "amorphous Ge₂₂Sb₂₂Se₅₆", "family": "selector and phase-change alloys", "design": {"base": "Se", "second": "Sb", "second_percent": 22, "third": "Ge", "third_percent": 22, "fourth": null, "fourth_percent": 0}, "nominal_atomic_percent": {"Ge": 22.0, "Sb": 22.0, "Se": 56.0}, "method": "One cell of this glass, which learned potentials quenched from the melt and DFT then relaxed. One cell's values scatter about the glass's. The melts were cooled under a load, which was chosen to bring six trial glasses near their measured densities. So fast a quench leaves more disorder than a real glass has, and the composition may really crystallise or unmix. VASP then calculated the cells in r²SCAN+rVV10 at one k-point, without spin. A learned potential proposes how the ions follow a strain or a field, and directions in which it slides are pinned. That can leave one cell's modulus a fifth too high. The moduli are Voigt's averages, an upper bound. Neighbours are counted within 0.4 Å of the sum of their covalent radii but not across four-membered rings, and their means are over the atoms. The mean bond length averages each kind of bond's median. The formation energy is from the elements' crystals and molecules, with no correction. The electrons' responses are plain r²SCAN's. The spectrum is of independent electrons on a finer mesh, with the empty bands raised by HSE06's shift. Tauc's line is fitted where α is 100,000 to 400,000 per cm. The index is at 1550 nm, from that spectrum alone. The index leaves out the defects' absorption, below the Tauc gap or under 0.25 eV in r²SCAN. A nearly gapless cell's index can be a fifth from the others'.", "check_against_measurements": {"summary": "Against measurements on chalcogenide films and glasses, this method's mean error, and its root-mean-square error in a change, were: density 3% low and 4% (32 cases, and 1 with no value); Young's modulus 14% low and 20% (32 cases); index 7% high and 11% (18 cases); dielectric constant κ 4% high and 24% (8 cases, and 2 with no value); Tauc gap 22% low and 29% (27 cases). Over amorphous materials of all sorts, they were 1% high and 2% for 50 bond lengths, and 1% high and 13% for 53 coordination numbers. Between like materials the Tauc gap did no better than predicting no change. There were too few cases to judge dielectric constant κ. No formation energy or thermal conductivity was compared.", "properties": {"density": {"bar": "met", "least_change_taken_as_resolved": "10%"}, "Young's modulus": {"bar": "missed, with an error in a change of 20%, against a bar of 13% and 44% for predicting no change", "least_change_taken_as_resolved": "22%"}, "refractive index": {"bar": "missed, with an error in a change of 11%, against a bar of 3.5% and 22% for predicting no change", "least_change_taken_as_resolved": "13%"}, "mean bond length": {"bar": "missed, with an error in a change of 2.7% among films, against a bar of 2% and 22% for predicting no change", "least_change_taken_as_resolved": "4%"}, "mean coordination number": {"bar": "missed, with an error in a change of 13% (15% among films), against a bar of 10% and 69% for predicting no change", "least_change_taken_as_resolved": "17%"}}, "failed": {"Tauc gap, between like materials": "an error in a change of 29%, against a bar of 9% and 24% for predicting no change"}}, "atoms_in_the_cell": {"Ge": 22, "Sb": 22, "Se": 56}, "density_g_per_cm3": 4.937, "youngs_modulus_gpa": 20.243, "mean_coordination": 2.68, "mean_bond_length_angstrom": 2.546, "formation_energy_ev_per_atom": -0.156, "bulk_modulus_gpa": 16.66, "shear_modulus_gpa": 7.801, "failures": [], "structure_from_the_learned_potential": {"cubic_cell_side_angstrom": 14.264, "positions_angstrom": {"Ge": [[10.367, 3.08, 5.216], [1.985, 0.583, 0.909], [2.611, 8.251, 13.514], [4.135, 6.95, 9.975], [10.503, 7.063, 12.762], [0.921, 7.376, 2.183], [11.841, 13.099, 2.194], [0.837, 0.444, 10.361], [1.565, 0.221, 7.003], [10.66, 10.854, 4.529], [6.333, 5.556, 7.172], [13.881, 13.241, 13.305], [10.814, 11.685, 7.451], [5.869, 3.704, 3.85], [4.906, 10.207, 12.747], [6.849, 12.611, 0.331], [9.906, 4.798, 8.872], [11.224, 1.167, 2.822], [10.093, 7.119, 5.57], [7.799, 4.87, 2.568], [4.758, 7.528, 6.711], [3.877, 12.089, 7.019]], "Sb": [[14.011, 11.516, 2.616], [0.574, 8.133, 5.513], [6.734, 13.744, 10.611], [12.136, 6.262, 9.127], [4.163, 2.424, 8.945], [10.569, 8.71, 9.662], [9.633, 13.585, 11.017], [4.081, 2.049, 11.84], [4.078, 1.61, 3.622], [12.06, 9.745, 1.43], [14.177, 3.102, 7.855], [1.453, 4.584, 13.258], [0.534, 3.113, 3.077], [9.215, 3.97, 11.415], [7.136, 1.968, 0.399], [7.585, 7.52, 0.167], [7.464, 13.713, 6.948], [11.649, 2.322, 0.399], [1.191, 10.134, 11.686], [5.08, 7.557, 3.017], [1.416, 6.535, 9.499], [4.113, 13.247, 2.254]], "Se": [[10.081, 7.089, 0.818], [8.652, 14.127, 0.0], [11.65, 13.099, 14.018], [2.917, 2.89, 1.524], [10.301, 2.818, 7.565], [12.509, 2.074, 4.667], [11.84, 8.863, 3.934], [9.099, 1.446, 3.971], [9.044, 10.548, 6.253], [0.484, 6.59, 11.976], [6.819, 11.898, 8.672], [8.547, 6.457, 7.699], [13.78, 8.038, 0.447], [9.269, 3.575, 0.474], [4.048, 9.838, 0.63], [0.444, 1.212, 13.271], [13.891, 12.485, 11.041], [1.748, 12.623, 5.668], [4.841, 7.754, 12.245], [2.48, 6.638, 6.683], [2.086, 9.007, 3.406], [14.107, 6.197, 3.924], [7.649, 7.256, 3.31], [5.172, 13.639, 5.643], [6.652, 3.436, 6.127], [6.855, 1.357, 8.776], [11.567, 5.053, 12.065], [3.849, 4.606, 12.264], [13.185, 4.237, 1.31], [13.686, 0.474, 8.115], [3.045, 14.032, 8.874], [9.809, 11.761, 2.538], [4.837, 13.739, 14.074], [5.103, 8.723, 8.717], [12.08, 12.444, 5.553], [1.184, 9.159, 9.278], [12.329, 10.237, 8.514], [5.235, 9.177, 5.135], [3.476, 11.406, 11.303], [10.659, 1.715, 11.146], [0.306, 0.578, 2.696], [1.528, 3.345, 9.852], [2.649, 6.264, 0.848], [11.631, 9.019, 12.046], [6.685, 2.232, 12.09], [6.545, 12.139, 2.605], [10.184, 5.106, 4.036], [1.84, 2.438, 6.156], [4.169, 5.38, 4.129], [10.26, 13.752, 8.456], [7.178, 10.957, 12.857], [8.326, 7.058, 11.829], [5.609, 5.005, 9.423], [6.346, 5.278, 0.518], [12.35, 6.467, 6.545], [1.057, 11.9, 0.355]]}}, "structure_relaxed_by_dft": {"cubic_cell_side_angstrom": 14.303, "positions_angstrom": {"Ge": [[10.558, 3.282, 5.221], [2.06, 0.315, 1.005], [2.6, 8.369, 13.478], [4.114, 6.933, 9.977], [10.426, 7.069, 12.854], [0.69, 7.266, 2.141], [11.999, 13.259, 2.319], [0.443, 0.468, 10.377], [1.536, 0.17, 6.986], [10.649, 11.013, 4.596], [6.261, 5.461, 7.175], [13.919, 13.245, 13.283], [10.844, 11.797, 7.554], [5.959, 3.603, 3.788], [5.242, 10.167, 12.594], [6.988, 12.536, 0.32], [9.871, 4.862, 8.902], [11.378, 1.298, 2.88], [10.06, 7.275, 5.6], [7.921, 4.881, 2.524], [4.691, 7.406, 6.648], [3.896, 12.154, 7.223]], "Sb": [[14.058, 11.538, 2.618], [0.689, 8.121, 5.502], [6.902, 13.826, 10.776], [12.073, 6.409, 9.226], [4.052, 2.41, 9.022], [10.451, 8.798, 9.765], [9.823, 13.693, 11.143], [3.992, 2.094, 11.952], [4.141, 1.43, 3.594], [11.965, 9.87, 1.482], [0.071, 3.169, 7.638], [1.158, 4.598, 13.21], [0.861, 3.382, 2.735], [9.301, 3.898, 11.48], [7.124, 1.911, 0.413], [7.517, 7.524, 0.301], [7.521, 13.857, 7.083], [11.743, 2.279, 0.345], [1.718, 10.316, 11.627], [4.931, 7.306, 2.841], [1.408, 6.65, 9.537], [4.186, 13.078, 2.283]], "Se": [[10.038, 7.055, 0.885], [8.705, 14.184, 0.036], [11.737, 13.271, 14.188], [3.193, 2.57, 1.314], [10.474, 2.953, 7.552], [12.693, 2.319, 4.624], [11.796, 8.986, 3.994], [9.271, 1.607, 4.046], [9.039, 10.719, 6.344], [0.46, 6.777, 12.046], [7.008, 12.007, 8.831], [8.452, 6.45, 7.677], [13.583, 8.086, 0.465], [9.347, 3.462, 0.319], [4.241, 9.94, 0.386], [0.824, 1.001, 13.236], [13.492, 12.733, 11.011], [1.795, 12.543, 5.758], [4.789, 7.712, 12.218], [2.445, 6.444, 6.7], [2.024, 8.857, 3.279], [13.928, 6.257, 4.018], [7.524, 7.299, 3.275], [5.179, 13.692, 5.822], [6.569, 3.337, 6.182], [6.909, 1.4, 8.938], [11.575, 5.081, 12.142], [3.67, 4.623, 12.379], [13.204, 4.306, 1.205], [13.643, 0.581, 7.92], [2.818, 14.072, 9.005], [9.869, 12.047, 2.629], [4.98, 13.741, 14.175], [5.061, 8.649, 8.63], [12.146, 12.521, 5.66], [1.207, 9.232, 9.313], [12.269, 10.301, 8.664], [5.043, 9.009, 5.021], [3.98, 11.415, 11.045], [10.922, 1.747, 11.213], [0.3, 0.753, 2.607], [1.541, 3.416, 9.752], [2.189, 5.684, 1.153], [11.475, 9.079, 12.164], [6.594, 2.374, 12.18], [6.665, 11.929, 2.549], [10.324, 5.305, 4.083], [2.001, 2.319, 6.051], [4.122, 5.189, 4.114], [10.289, 13.86, 8.557], [7.54, 10.973, 12.868], [8.273, 6.897, 11.918], [5.528, 4.94, 9.464], [6.174, 5.325, 0.632], [12.317, 6.794, 6.701], [0.969, 11.775, 0.306]]}}, "run_times": ["melt and quench on a learned NEP in LAMMPS, and an anneal on PET-MAD-S 1.6, 6 runs (100 atoms): 893 to 1,060 s each on 4 vCPUs (AMD EPYC).", "r²SCAN+rVV10 relaxation in VASP, 6 runs (100 atoms): 903 to 1,868 s each on 16 vCPUs (AMD EPYC, Intel Xeon).", "r²SCAN response to a field in VASP, 3 runs (100 atoms): 1,126 to 2,751 s each on 16 vCPUs (AMD EPYC, Intel Xeon).", "r²SCAN+rVV10 force constants in VASP, 3 runs (100 atoms): 481 to 722 s each on 16 vCPUs (AMD EPYC, Intel Xeon).", "r²SCAN+rVV10 elastic constants in VASP, 6 runs (100 atoms): 757 to 1,935 s each on 16 vCPUs (AMD EPYC, Intel Xeon).", "HSE06 levels in VASP, 4 runs (100 atoms): 138 to 238 s each on 16 vCPUs (AMD EPYC, Intel Xeon).", "r²SCAN optical spectrum in VASP, 4 runs (100 atoms): 367 to 634 s each on 16 vCPUs (AMD EPYC).", "r²SCAN response to a field in VASP, with no result: 4,478 s on 16 vCPUs (AMD EPYC)."]}